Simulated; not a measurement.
{"film": "amorphous In–Ga–Zn oxide (In:Ga:Zn = 1:1:4)", "defect": "one added H", "series": "Added H atoms in amorphous In–Ga–Zn oxide (In:Ga:Zn = 1:1:4), from site to site", "method": "Plane-wave PAW DFT in our DFT code, at the one k-point (¼, ¼, ¼) and at the film's own fixed lattice. r²SCAN found the structures, with the middle of a smooth cutoff at 330 eV in the searches and then at 540 eV. HSE06, DD-PBE0 and HISS are single points at those structures, at 510 eV. DD-PBE0 has 1/ε∞ = 0.272 of exact exchange, by the film's calculated ε∞, and HISS is a double range-separated hybrid. An even number of electrons was relaxed without spin, and then tested for a lower magnetic state in r²SCAN, but in the hybrids only at saddles with a narrow gap. \"HSE06, relaxed\" is no single point, but has each structure converged again in HSE06. At each charge DFT relaxed starting structures about the site, and for a full shell that stayed there a learned potential proposed more. The lowest form at the site was taken, which needn't be the lowest in the cell. Where hops were searched, it then settled, step by step, into any lower minimum that it reaches with its electrons kept, either over less than 0.2 eV or, if that minimum is no hop away, by a way no higher than its lowest hop. Values are for the settled form unless they say otherwise. H was searched throughout one sphere, of radius 3.5 Å about an O, so its forms lie at different places. At +1 it's a hydroxyl. At −1 it was searched as H⁻ on metal, and separately as a hydroxyl beside two electrons that metals trap within 4.2 Å of the H, and a level takes the lower of those in each method unless it says otherwise. That second search mostly began by drawing two metals together as the O between them made way. It had no learned potential, hops or settling, so how fast its form arises is unknown, and charge 0 wasn't started from it. A hop moves an O or H by over 1.5 Å to another site, or changes what an H is bonded to. It keeps any trapped electrons at every minimum and saddle on its way, and in r²SCAN has a barrier back of at least 0.15 eV. Its barrier is r²SCAN's highest saddle over the start, with no zero-point energy or correction for images. Where it has several, those within 0.1 eV of that one were tested too, and some lower ones, as where its prefactor is large. Its rate adds the waiting time over any of them that lengthens the wait by a quarter or more in some method. An untested one may still be the slowest. A rate is along that one way, and counts no time in any minimum but the start. A hop's end may fall further. A single hop may be undone, so these aren't the activation energies of diffusion. Climbing-image nudged elastic bands (NEBs) ran towards the likeliest neighbouring minima. A saddle was sought at each hump, and any that converged was relaxed down both sides, until saddles, or NEBs with no hump, joined the two ends, or a few rounds had run. The lowest hops found are given, with each sort of end in turn. Rates are from harmonic transition-state theory with quantum modes and no thermal expansion, times Skodje and Truhlar's tunnelling factor for a parabolic barrier. A prefactor is one saddle's rate divided by exp(−barrier/kT), so it includes the zero-point energy, which the barrier leaves out. Every method's rate has r²SCAN's prefactor, in which any other mode within 15 cm⁻¹ of zero counts as 15. The modes are the whole cell's, at the lower cutoff. Structures and charges are r²SCAN's. In, Ga and Zn count as bonded to O within 2.65, 2.35 and 2.5 Å, and to H within 2.45, 2.2 and 2.25. A bond to O is broken or made if it passes that by 0.15 Å on both sides. Coordinates are in Å from the O, the vacant site, the H or the middle of two H.", "film's_making": "The film is modelled by 6 cubic, periodic and stoichiometric cells of 156 atoms, with no surface and no hydrogen of their own. A learned potential cooled each from a melt, at 10 K/ps from 1,900 to 700 K, at no pressure. 2 more of this film's cells were dropped for beginning to crystallise. r²SCAN relaxed the cells to zero pressure, though a cube keeps a shear stress of about 1 GPa, and aged them: it put a vacancy (neutral, and +2) or a proton at each O, or a hydride beside each metal atom, relaxed, undid that and relaxed again, and kept any form that was over 0.04 eV lower with no O–O or metal–metal bond. A wider search can still find lower ones. A sputtered or ALD film isn't made so, and its structure may differ.", "known_errors": "At 34 sites r²SCAN's search was repeated with twice the effort and another seed. Of their 50 lowest barriers, 37 stayed within 0.05 eV. The rest moved by a median of 24%, and three several-fold, mostly as the defect began in another form. At the full cutoff and with opposite finite differences, 12 hops' r²SCAN prefactors moved by 0.08 of a decade (root mean square; 20%), but the harmonic approximation itself wasn't tested. Converged again in cells eight times as large, in r²SCAN at the lower cutoff, 61 barriers moved by 0.10 eV (root mean square; 12% of their mean), and most where the defect rearranges the film widely. Nine more had saddles whose filled level lay over r²SCAN's conduction edge or within 0.3 eV of it, and at least four of those ionised. Even with their electrons kept at the defect, the nine fell by 25% on average (17% in HSE06 at those structures), and two by over 75%. At the same structures, 31 r²SCAN barriers differed in VASP by 0.05 eV (root mean square; 6%). Against the RPA at the same structures, 36 barriers of defects with H were on average 12% lower in r²SCAN, and 7 to 8% in HSE06 and DD-PBE0, while HISS's scattered by 12%. For 24 of bare vacancies, the root mean square difference was 5% in HSE06 and DD-PBE0, 10% in r²SCAN and 14% in HISS. ", "lab_check": "We found no measurement of single hops in a film, or of H⁻'s, so only H⁺'s long-range diffusion was tested. For H⁺ in crystalline In₂O₃, HSE06's diffusivity at 450 °C was 6 times the measured one, within our bar of 30 times, but its activation energy was 44% (0.21 eV) too high, which misses our bar of 25%. In amorphous InGaZnO₄, HSE06's diffusivity (a geometric mean of eight cells) was off from four measured ones by a factor of 12 (from the logarithms' root mean square), within the bar of 30, being about 12 times too low at 100 °C and 19 times too high at 400. Its activation energy was 54% (0.44 eV) over the slope through those four, which misses the bar of 25%, and the other methods' were 46 to 68% over. The search was widened after the first comparison, in which HSE06 had a factor of 14 and 61%. The four are from one study, by way of a later paper's figure, of films rich in H whose ratio we took to be 1:1:1, and don't lie on one line: deuterium's slope up to 200 °C is 0.89 eV, and H's from 300 °C is 1.29. In crystalline ZnO, where we set no bar as measured slopes disagree, HSE06's diffusivity at 300 °C was about 85 times two measured ones, which traps may lower. Models of films' anneals and transistors' drift that were built on like calculations have missed their tests against measurements.", "cell": {"atoms": "In12 Ga12 Zn48 O84", "side_Å": 12.52, "film's_density_g/cm³": 5.7}, "site": "cell 4, site 130, an O that was chosen at random, apart from its cell's others", "charges": [{"charge": "+1", "start": {"hydrogen_is": "a hydroxyl", "hydrogen": [{"nearest_O_Å": 0.981, "next_O_Å": 1.89, "between_those_O_Å": 2.75, "nearest_O's_metals": "Ga at 1.90 Å (4 O), Zn at 2.04 Å (4 O)", "Bader_charge_e": 0.61}]}, "search": "16 relaxations at neighbouring places, 43 NEBs and 46 saddles", "hops": [{"hop": "the proton moves to another O", "saddles_on_the_way": 2, "H_moves_Å": [2.31], "film's_change": {"furthest_move": "O by 0.62 Å", "move_over_0.5_Å": "1 O and 2 Zn", "bonds_broken": "3 Zn–O", "bonds_made": "1 Zn–O"}, "saddle": {"its_unstable_mode_moves_most": "H", "hydrogen": [{"nearest_O_Å": 1.135, "next_O_Å": 1.34, "between_those_O_Å": 2.47, "nearest_O's_metals": "Ga at 1.88 Å (4 O), Zn at 2.02 Å (4 O), In at 2.55 Å (6 O)", "Bader_charge_e": 0.62}], "atoms_within_3.5_Å_of_the_moving_H_xyz": "H 0.00 0.00 0.00; O -0.09 -0.87 0.72; O 0.19 1.14 -0.68; Zn 0.33 0.56 2.08; Zn -1.70 1.65 -0.43; Zn 1.24 0.61 -2.26; O 0.12 -1.04 -2.54; O -1.13 2.21 1.33; In 0.00 -2.61 -1.14; Ga -1.17 -2.18 1.54; In 0.97 2.87 0.40; O 1.87 1.66 1.83; Zn -1.69 -0.14 -2.67; O -3.00 0.46 -1.30; O 1.94 -2.83 -0.20; O -2.32 -2.29 -1.14; O 2.86 -0.36 -1.94", "imaginary_wavenumber_cm⁻¹": 589}, "end": {"hydrogen_is": "a hydroxyl", "hydrogen": [{"nearest_O_Å": 0.989, "next_O_Å": 1.76, "between_those_O_Å": 2.74, "nearest_O's_metals": "Zn at 2.04 Å (4 O), Zn at 2.06 Å (4 O), In at 2.24 Å (5 O)", "Bader_charge_e": 0.6}]}, "end_over_the_start_eV": {"r²SCAN": 0.2, "HSE06": 0.23, "DD-PBE0": 0.23, "HISS": 0.24, "HSE06, relaxed": 0.23}, "barrier_eV": {"r²SCAN": 0.58, "HSE06": 0.6, "DD-PBE0": 0.61, "HISS": 0.65, "HSE06, relaxed": 0.6}, "barrier's_range_across_methods": {"eV": 0.07, "percent_of_their_mean": 11}, "zero-point_change_eV": -0.13, "other_saddles_that_slow_it": [{"over_r²SCAN's_highest_eV": {"r²SCAN": -0.12, "HSE06": -0.14, "DD-PBE0": -0.16, "HISS": -0.25}, "imaginary_wavenumber_cm⁻¹": 173, "zero-point_change_eV": -0.02, "prefactor_THz": {"100 °C": 14.0, "250 °C": 14.0, "400 °C": 15.0}}], "rates": {"100 °C": {"prefactor_THz": 160.0, "log10_of_the_rate_per_second": {"r²SCAN": 6.2, "HSE06": 6.1, "DD-PBE0": 6.0, "HISS": 5.4, "HSE06, relaxed": 6.0}, "range_in_decades": 0.8, "H's_rate_over_D's": 3.2}, "250 °C": {"prefactor_THz": 52.0, "log10_of_the_rate_per_second": {"r²SCAN": 8.0, "HSE06": 7.9, "DD-PBE0": 7.8, "HISS": 7.5, "HSE06, relaxed": 7.8}, "range_in_decades": 0.5, "H's_rate_over_D's": 2.3}, "400 °C": {"prefactor_THz": 29.0, "log10_of_the_rate_per_second": {"r²SCAN": 9.0, "HSE06": 8.9, "DD-PBE0": 8.9, "HISS": 8.6, "HSE06, relaxed": 8.9}, "range_in_decades": 0.4, "H's_rate_over_D's": 1.9}}, "notes": ["Its rates, and H's over D's (in r²SCAN), count the other saddle given too, while the barrier and the prefactor beside them are those of r²SCAN's highest alone. A height over it is from single points at both saddles, as the search left them, with spin tested only at a narrow gap. Relaxed HSE06 takes HSE06's."]}, {"hop": "the proton moves to another O", "saddles_on_the_way": 3, "at_the_highest": "a rearrangement on the way", "H_moves_Å": [3.34], "film's_change": {"furthest_move": "Zn by 1.00 Å", "move_over_0.5_Å": "1 Zn", "bonds_broken": "1 Zn–O", "bonds_made": "1 Zn–O"}, "saddle": {"its_unstable_mode_moves_most": "H", "hydrogen": [{"nearest_O_Å": 0.983, "next_O_Å": 1.83, "between_those_O_Å": 2.68, "nearest_O's_metals": "Zn at 2.00 Å (4 O), In at 2.15 Å (6 O), In at 2.59 Å (6 O)", "Bader_charge_e": 0.6}], "atoms_within_3.5_Å_of_the_moving_H_xyz": "H 0.00 0.00 0.00; O -0.18 -0.66 -0.71; O -0.05 1.79 0.38; Zn 1.51 1.25 -0.73; Zn -1.97 0.09 -1.20; O -0.43 -0.98 2.20; In -0.18 -2.43 0.52; O 2.69 -0.21 -0.44; Zn -1.91 1.69 1.11; O 0.80 2.18 -2.26; O -3.22 0.51 0.25; Zn 0.14 0.47 3.32; Zn -0.71 3.09 -1.21; O -2.51 -2.32 0.42", "imaginary_wavenumber_cm⁻¹": 78}, "end": {"hydrogen_is": "a hydroxyl", "hydrogen": [{"nearest_O_Å": 1.0, "next_O_Å": 1.65, "between_those_O_Å": 2.64, "nearest_O's_metals": "Zn at 2.08 Å (4 O), In at 2.19 Å (6 O), In at 2.23 Å (6 O)", "Bader_charge_e": 0.62}]}, "end_over_the_start_eV": {"r²SCAN": 0.73, "HSE06": 0.81, "DD-PBE0": 0.82, "HISS": 0.94, "HSE06, relaxed": 0.81}, "barrier_eV": {"r²SCAN": 1.07, "HSE06": 1.16, "DD-PBE0": 1.17, "HISS": 1.24, "HSE06, relaxed": 1.17}, "barrier's_range_across_methods": {"eV": 0.18, "percent_of_their_mean": 15}, "zero-point_change_eV": -0.04, "rates": {"100 °C": {"prefactor_THz": 8.4, "log10_of_the_rate_per_second": {"r²SCAN": -1.5, "HSE06": -2.7, "DD-PBE0": -2.8, "HISS": -3.9, "HSE06, relaxed": -2.8}, "range_in_decades": 2.4, "H's_rate_over_D's": 1.1}, "250 °C": {"prefactor_THz": 7.1, "log10_of_the_rate_per_second": {"r²SCAN": 2.6, "HSE06": 1.7, "DD-PBE0": 1.6, "HISS": 0.9, "HSE06, relaxed": 1.6}, "range_in_decades": 1.7, "H's_rate_over_D's": 1.0}, "400 °C": {"prefactor_THz": 6.5, "log10_of_the_rate_per_second": {"r²SCAN": 4.8, "HSE06": 4.2, "DD-PBE0": 4.1, "HISS": 3.5, "HSE06, relaxed": 4.1}, "range_in_decades": 1.3, "H's_rate_over_D's": 1.0}}}, {"hop": "the proton moves to another O", "saddles_on_the_way": 2, "H_moves_Å": [3.45], "film's_change": {"furthest_move": "Zn by 0.68 Å", "move_over_0.5_Å": "1 Zn and 1 O", "bonds_broken": "1 Zn–O", "bonds_made": "1 Zn–O"}, "saddle": {"its_unstable_mode_moves_most": "H", "hydrogen": [{"nearest_O_Å": 1.233, "next_O_Å": 1.25, "between_those_O_Å": 2.44, "nearest_O's_metals": "In at 2.20 Å (5 O), In at 2.30 Å (5 O), In at 2.43 Å (6 O), Zn at 2.49 Å (5 O)", "Bader_charge_e": 0.58}], "atoms_within_3.5_Å_of_the_moving_H_xyz": "H 0.00 0.00 0.00; O -0.75 -0.68 -0.70; O 0.89 0.27 0.84; Ga 0.17 -1.06 1.96; In 1.58 -1.39 -0.77; In -2.42 0.26 0.39; Zn -0.25 1.19 -2.27; O -1.63 1.81 -0.92; O 1.58 0.27 -2.14; O 0.72 -2.50 0.84; O -1.51 -0.35 2.26; Zn -0.29 3.02 -0.13; Zn 1.54 1.79 2.04; Zn -0.97 -3.26 0.15; In -1.73 -1.54 -2.60", "imaginary_wavenumber_cm⁻¹": 1181}, "end": {"hydrogen_is": "a hydroxyl", "hydrogen": [{"nearest_O_Å": 0.97, "next_O_Å": 2.14, "between_those_O_Å": 2.7, "nearest_O's_metals": "In at 2.21 Å (5 O), In at 2.22 Å (5 O), Zn at 2.47 Å (5 O)", "Bader_charge_e": 0.55}]}, "end_over_the_start_eV": {"r²SCAN": 0.76, "HSE06": 0.77, "DD-PBE0": 0.77, "HISS": 0.73, "HSE06, relaxed": 0.77}, "barrier_eV": {"r²SCAN": 1.12, "HSE06": 1.17, "DD-PBE0": 1.19, "HISS": 1.26, "HSE06, relaxed": 1.17}, "barrier's_range_across_methods": {"eV": 0.14, "percent_of_their_mean": 12}, "zero-point_change_eV": -0.13, "rates": {"100 °C": {"prefactor_THz": 920.0, "log10_of_the_rate_per_second": {"r²SCAN": -0.2, "HSE06": -0.9, "DD-PBE0": -1.0, "HISS": -2.1, "HSE06, relaxed": -0.9}, "range_in_decades": 1.9, "H's_rate_over_D's": 6.1}, "250 °C": {"prefactor_THz": 200.0, "log10_of_the_rate_per_second": {"r²SCAN": 3.5, "HSE06": 3.0, "DD-PBE0": 2.9, "HISS": 2.1, "HSE06, relaxed": 3.0}, "range_in_decades": 1.3, "H's_rate_over_D's": 3.4}, "400 °C": {"prefactor_THz": 97.0, "log10_of_the_rate_per_second": {"r²SCAN": 5.6, "HSE06": 5.2, "DD-PBE0": 5.1, "HISS": 4.5, "HSE06, relaxed": 5.2}, "range_in_decades": 1.0, "H's_rate_over_D's": 2.5}}}]}, {"charge": "−1", "start": {"hydrogen_is": "H on metal", "hydrogen": [{"nearest_O_Å": 2.625, "its_metals": "Zn at 1.60 Å (3 O), Zn at 1.73 Å (4 O)", "Bader_charge_e": -0.41}]}, "search": "40 relaxations at neighbouring places, 20 NEBs and 24 saddles", "ionising": "It can give electrons to the conduction band, as it becomes a hydroxyl. In r²SCAN the lowest such way found has its top 1.71 eV over the start. That is only an upper bound, and has no rate, since the band lies well over its true edge at this k-point.", "hops": [{"hop": "H moves among the metals", "saddles_on_the_way": 2, "H_moves_Å": [2.82], "film's_change": {"furthest_move": "Ga by 1.27 Å", "move_over_0.5_Å": "1 Ga, 4 Zn and 1 O", "bonds_broken": "1 Ga–O and 2 Zn–O", "bonds_made": "1 In–O, 1 Ga–O and 3 Zn–O"}, "saddle": {"its_unstable_mode_moves_most": "H", "hydrogen": [{"nearest_O_Å": 2.383, "its_metals": "Zn at 1.69 Å (4 O), Zn at 2.09 Å (4 O), Zn at 2.10 Å (3 O)", "Bader_charge_e": -0.45}], "atoms_within_3.5_Å_of_the_moving_H_xyz": "H 0.00 0.00 0.00; Zn 1.00 -1.36 -0.05; Zn -0.59 0.00 2.00; Zn -1.45 0.05 -1.51; O -0.54 -1.91 1.31; O -0.24 1.46 -1.99; O 2.35 -0.28 -1.17; O -2.71 -0.15 -0.05; In 1.76 1.75 -1.56; O -1.38 1.81 1.94; O 2.43 -1.13 1.47; Zn -2.93 1.54 0.80; O 0.69 0.43 3.35; Zn 3.43 0.32 0.48", "imaginary_wavenumber_cm⁻¹": 171}, "end": {"hydrogen_is": "H on metal", "hydrogen": [{"nearest_O_Å": 2.503, "its_metals": "Zn at 1.68 Å (3 O), Zn at 2.00 Å (4 O)", "Bader_charge_e": -0.47}]}, "end_over_the_start_eV": {"r²SCAN": 0.53, "HSE06": 0.55, "DD-PBE0": 0.55, "HISS": 0.58, "HSE06, relaxed": 0.55}, "barrier_eV": {"r²SCAN": 0.73, "HSE06": 0.74, "DD-PBE0": 0.74, "HISS": 0.79, "HSE06, relaxed": 0.74}, "barrier's_range_across_methods": {"eV": 0.06, "percent_of_their_mean": 8}, "zero-point_change_eV": -0.04, "rates": {"100 °C": {"prefactor_THz": 16.0, "log10_of_the_rate_per_second": {"r²SCAN": 3.3, "HSE06": 3.2, "DD-PBE0": 3.2, "HISS": 2.5, "HSE06, relaxed": 3.1}, "range_in_decades": 0.9, "H's_rate_over_D's": 1.5}, "250 °C": {"prefactor_THz": 12.0, "log10_of_the_rate_per_second": {"r²SCAN": 6.0, "HSE06": 6.0, "DD-PBE0": 6.0, "HISS": 5.4, "HSE06, relaxed": 5.9}, "range_in_decades": 0.6, "H's_rate_over_D's": 1.3}, "400 °C": {"prefactor_THz": 10.0, "log10_of_the_rate_per_second": {"r²SCAN": 7.5, "HSE06": 7.5, "DD-PBE0": 7.5, "HISS": 7.1, "HSE06, relaxed": 7.5}, "range_in_decades": 0.5, "H's_rate_over_D's": 1.2}}}, {"hop": "H moves among the metals", "saddles_on_the_way": 3, "at_the_highest": "a rearrangement on the way", "H_moves_Å": [1.63], "film's_change": {"furthest_move": "Ga by 1.29 Å", "move_over_0.5_Å": "2 Ga, 2 Zn and 2 O", "bonds_broken": "2 Ga–O and 1 Zn–O", "bonds_made": "1 In–O, 1 Ga–O and 2 Zn–O"}, "saddle": {"its_unstable_mode_moves_most": "Ga", "hydrogen": [{"nearest_O_Å": 2.61, "its_metals": "Zn at 1.67 Å (3 O), Zn at 2.02 Å (4 O)", "Bader_charge_e": -0.45}], "atoms_within_3.5_Å_of_the_moving_H_xyz": "H 0.00 0.00 0.00; Zn -1.28 1.03 0.27; Zn 0.91 -0.22 1.80; Ga 0.75 -0.37 -2.13; O 2.18 1.07 0.97; O -0.43 -1.70 -1.99; O 1.86 -1.76 1.03; O -0.38 2.76 0.07; O -2.64 0.23 -1.11; O -0.55 -0.48 3.13; O 2.48 -0.77 -1.92; O -2.57 1.10 1.72; In 3.38 -0.44 -0.07; O 0.55 1.01 -3.26", "imaginary_wavenumber_cm⁻¹": 242}, "end": {"hydrogen_is": "H on metal", "hydrogen": [{"nearest_O_Å": 2.559, "its_metals": "Ga at 1.59 Å (3 O), Zn at 2.18 Å (3 O)", "Bader_charge_e": -0.43}]}, "end_over_the_start_eV": {"r²SCAN": 1.04, "HSE06": 1.14, "DD-PBE0": 1.16, "HISS": 1.29, "HSE06, relaxed": 1.14}, "barrier_eV": {"r²SCAN": 1.19, "HSE06": 1.32, "DD-PBE0": 1.36, "HISS": 1.58, "HSE06, relaxed": 1.32}, "barrier's_range_across_methods": {"eV": 0.38, "percent_of_their_mean": 28}, "zero-point_change_eV": -0.14, "other_saddles_that_slow_it": [{"over_r²SCAN's_highest_eV": {"r²SCAN": -0.09, "HSE06": -0.1, "DD-PBE0": -0.1, "HISS": -0.16}, "imaginary_wavenumber_cm⁻¹": 89, "zero-point_change_eV": -0.08, "prefactor_THz": {"100 °C": 81.0, "250 °C": 56.0, "400 °C": 48.0}}], "rates": {"100 °C": {"prefactor_THz": 620.0, "log10_of_the_rate_per_second": {"r²SCAN": -1.5, "HSE06": -3.2, "DD-PBE0": -3.7, "HISS": -6.6, "HSE06, relaxed": -3.2}, "range_in_decades": 5.1, "H's_rate_over_D's": 1.4}, "250 °C": {"prefactor_THz": 320.0, "log10_of_the_rate_per_second": {"r²SCAN": 2.8, "HSE06": 1.6, "DD-PBE0": 1.2, "HISS": -0.8, "HSE06, relaxed": 1.6}, "range_in_decades": 3.5, "H's_rate_over_D's": 1.2}, "400 °C": {"prefactor_THz": 240.0, "log10_of_the_rate_per_second": {"r²SCAN": 5.1, "HSE06": 4.2, "DD-PBE0": 3.9, "HISS": 2.4, "HSE06, relaxed": 4.2}, "range_in_decades": 2.7, "H's_rate_over_D's": 1.2}}, "notes": ["Its rates, and H's over D's (in r²SCAN), count the other saddle given too, while the barrier and the prefactor beside them are those of r²SCAN's highest alone. A height over it is from single points at both saddles, as the search left them, with spin tested only at a narrow gap. Relaxed HSE06 takes HSE06's."]}]}], "note_on_the_runs": "A run of rough relaxations has up to four, with the time of all and the steps of the longest.", "run_times": ["rough r²SCAN relaxations of a search, in our DFT code, 15 runs (157 atoms): 106 to 568 s each on 8 vCPUs (AMD EPYC).", "rough r²SCAN bands, with their saddles and descents, in our DFT code, 63 runs (157 atoms): 103 to 2,169 s each on 8 vCPUs (AMD EPYC, Intel Xeon).", "r²SCAN saddle search and single point, in our DFT code, 6 runs (157 atoms): 151 to 272 s each on 8 vCPUs (AMD EPYC).", "single points in HSE06, DD-PBE0, HISS, with the search for lower states, in our DFT code, 10 runs (157 atoms): 36 to 59 s each on one H200.", "HSE06 saddle search and single point, in our DFT code, 5 runs (157 atoms): 25 to 30 s each on one H200.", "r²SCAN relaxation and single point, in our DFT code, 5 runs (157 atoms): 150 to 230 s each on 8 vCPUs (AMD EPYC).", "HSE06 relaxation and single point, in our DFT code, 5 runs (157 atoms): 21 to 32 s each on one H200.", "the whole cell's rough r²SCAN force constants, by finite differences, in our DFT code, 7 runs (157 atoms): 146 to 182 s each on one H200.", "the whole cell's rough r²SCAN force constants, by finite differences, in our DFT code, 3 runs (157 atoms): 159 to 221 s each on one H100.", "single points in r²SCAN, HSE06, DD-PBE0, HISS, with the search for lower states, in our DFT code, 6 runs (157 atoms): 38 to 46 s each on one H100."]}